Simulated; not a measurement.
{"material": "A free film of β (C2/m) Ga2O3 with (-201) faces, 6 layers of cations thick, in a 2×1 cell, at its crystal's own lattice, with 2 × (NH3 taken up) on each face of the cell", "series": ["A free film of β (C2/m) Ga2O3 with (-201) faces, 6 layers of cations thick, in a 2×1 cell, at its crystal's own lattice, with both faces ended alike. What changes is the ending.", "A free film of β (C2/m) Ga2O3 with (-201) faces, 6 layers of cations thick, in a 2×1 cell, at its crystal's own lattice, with n × (NH3 taken up) on each face of the cell. What changes is the number n."], "method": "Plane-wave PAW DFT in VASP 6.6.1, with static nuclei and a 600 eV cutoff, on a neutral periodic film of Ga24O36H12N4 with 14 Å of vacuum and a dipole correction. It was cut from the crystal's r²SCAN+rVV10 structure (indexed on a cell of 12.246, 3.042 and 5.813 Å at 90.0°, 103.8° and 90.0°), with a face of 6.084 × 7.527 Å at 78.3°. Energies are on a 2×2 k-mesh that is shifted off Γ. Levels are on a 3×2 one with Γ, which can miss a band's edge, and so are HSE06's energies, as differences from r²SCAN+rVV10's. One-shot HSE06 is HSE06's energy and levels on r²SCAN+rVV10's orbitals, without self-consistency. There is no vibrational energy, substrate or electrode. The learned potential PET-MAD, with an electrostatic term of ours, relaxed 603 arrangements of a face on 1 cut of the crystal, with the inside held, and then 47 whole films. With its steps, r²SCAN+rVV10 relaxed 3 structures, and this is the lowest that keeps the phase. The others ended +0.02 and +0.04 eV from it. No larger cell was searched, and no other phase unless the film fell into it. Its cations were cut only as they can be in the face's smallest cell. Every atom was free, with no symmetry. The other functionals' values are single points on that structure and on its crystal's. By our own marks, a film keeps its phase if at most a twentieth of its middle layers' bonds break, as few are new, and as vectors they lie within 0.35 Å of the crystal's on average. A bond that moves by over 1.2 Å counts as broken.", "known_errors": ["r²SCAN+rVV10's adsorption energies of water, with no vibrations, against 10 heats measured on oxides' powders: 39% off on average (our mark is 25%), and 10 are too large in size; the changes between them are 59% off (mark 50%), and 26 of 33 go the right way. This missed our marks.", "r²SCAN+rVV10's adsorption energies of water and ammonia, with no vibrations, against 6 from thermal desorption off single faces of TiO2 and MgO: 24% off on average (our mark is 25%), and 5 are too large in size; the changes between them are 40% off (mark 50%), and 6 of 6 go the right way. This met our marks.", "r²SCAN+rVV10's surface energies with water, against 7 measured on powders: 62% off on average (our mark is 25%), and 0 are too large in size; the changes between them are 92% off (mark 50%), and 13 of 17 go the right way. This missed our marks.", "The crystals' ionisation energies in HSE06, one-shot or self-consistent, against 9 from photoemission on oxides and GaN: 7% off on average (our mark is 10%), and 3 are too large in size; the changes between them are 71% off (mark 50%), and 24 of 27 go the right way. This missed our marks.", "A search with twice the effort, from another seed, found a lower form, by over 0.02 J/m², in 3 of 34 films with an ending or moved ions that keep their phase. The largest gain was 0.09 J/m², or 8% of their mean surface energy.", "The records give the forms so found, but a film with no such start may have missed as much.", "With hydrogen on the faces, the levels depend on which of several nearly tied arrangements is lowest. In 33 of our first 94 watered films with several forms, those within 0.1 eV of each other differed by over 0.5 eV in the vacuum's step, and by up to 1.9 eV, or 30% of an ionisation energy.", "In PBEsol, Quantum ESPRESSO's energies for each area differ from VASP's by 1.1% on average, in 82 of our bare films.", "On average over the 11 of our bare Ga2O3 films that had both, one-shot HSE06 differs from self-consistent HSE06 by 0.3% in the energy for each area, +0.09 eV (+1.2%) in the ionisation energy and +0.02 eV (+0.5%) in the gap."], "thickness_at_the_crystal's_density_nm": 1.41, "r²SCAN+rVV10_phase": "Of the 56 bonds that its middle has as cut, it has broken 0, and it has made 0 new. As vectors they lie 0.04 Å from the crystal's. The coordination there is 4.9. So it keeps its phase.", "energies": {"about": "The film's energy over that of its crystal and the gases, for the area of its two faces, so it's their mean. The cell takes up 4 NH3, as free molecules at 0 K.", "surface_energy_J_per_m2": {"r²SCAN+rVV10": 0.347, "r²SCAN": 0.225, "PBEsol": 0.119, "LDA": 0.056, "one-shot HSE06": 0.172, "spread_as_percent_of_the_main_value": 84}, "the_compound's_usual_phase": "β (C2/m)", "the_film's_energy_over_that_phase's_crystal_and_the_gases_meV_per_cation": {"r²SCAN+rVV10": 80.8, "r²SCAN": 52.6, "PBEsol": 27.7, "LDA": 13.1, "one-shot HSE06": 40.1}, "coverage": "4.46 × (NH3 taken up) per nm²", "energy_of_the_change_from_the_bare_film_eV": {"for": "each (NH3 taken up)", "r²SCAN+rVV10": -1.322, "r²SCAN": -1.196, "PBEsol": -1.114, "LDA": -1.426, "one-shot HSE06": -1.084, "methods_agree_on_the_sign": "yes"}}, "r²SCAN+rVV10_stress": {"about": "The film's stress beyond its crystal's, as the mean of its two faces. It's positive where a face would shrink, and x is along the cell's first axis.", "surface_stress_N_per_m": {"xx": -0.64, "yy": -1.04, "xy": -0.03}}, "levels_eV": {"the_top's_vacuum_over_the_bottom's": {"r²SCAN+rVV10": 0.01, "r²SCAN": 0.01, "PBEsol": 0.01, "LDA": 0.01}, "about_the_edges": "Against the vacuum beside each face. The film's own edges are its last filled and first empty levels, wherever in the film they lie. The crystal's edges are those of the bulk, placed by the mean potential at the middle layers' cations, so they leave out surface states and confinement.", "the_film's_own_edges": {"r²SCAN+rVV10": {"top": {"ionisation_energy": 4.53, "electron_affinity": 1.44}, "bottom": {"ionisation_energy": 4.51, "electron_affinity": 1.43}, "gap": 3.09}, "one-shot HSE06": {"top": {"ionisation_energy": 5.36, "electron_affinity": 1.16}, "bottom": {"ionisation_energy": 5.35, "electron_affinity": 1.15}, "gap": 4.2}}, "the_crystal's_edges": {"r²SCAN+rVV10": {"top": {"ionisation_energy": 4.62, "electron_affinity": 1.68}, "bottom": {"ionisation_energy": 4.61, "electron_affinity": 1.66}, "gap": 2.94}, "one-shot HSE06": {"top": {"ionisation_energy": 5.47, "electron_affinity": 1.35}, "bottom": {"ionisation_energy": 5.45, "electron_affinity": 1.33}, "gap": 4.12}}, "change_in_the_crystal's_ionisation_energy_from_the_bare_film_as_the_faces'_mean": {"r²SCAN+rVV10": -3.71, "one-shot HSE06": -3.71, "methods_agree_on_the_sign": "yes"}}, "r²SCAN+rVV10_structure": {"about": "Coordinations are Hoppe's effective ones, with their weighted bond lengths. An anion's charge is Bader's, with its hydrogens'. A face's anions are those down to 1.2 Å under its outer layer of cations.", "space_group_within_0.05_A": "P-1", "its_cut_leaves_two_like_faces": true, "the_crystal": {"coordination": 4.9, "bond_A": 1.931, "bader_charge_e": 1.96, "anions": ["8 O on 3 cations at 1.89 Å, -1.30 e", "4 O on 4 cations at 2.01 Å, -1.31 e"]}, "layers_of_cations_from_the_top": {"coordination": [4.8, 4.9, 4.9, 4.9, 4.9, 4.8], "bond_A": [1.929, 1.93, 1.929, 1.929, 1.93, 1.93], "bader_charge_e": [1.93, 1.95, 1.95, 1.95, 1.95, 1.93]}, "each_face's_anions_and_any_foreign_ones_inside": {"top": ["1 NH2 on 1 cation at 1.92 Å, -0.58 e", "1 NH3 on 1 cation at 2.04 Å, +0.09 e", "5 O on 3 cations at 1.90 Å, -1.30 e", "1 OH on 3 cations at 2.07 Å, -0.67 e"], "bottom": ["1 NH2 on 1 cation at 1.92 Å, -0.58 e", "1 NH3 on 1 cation at 2.04 Å, +0.09 e", "5 O on 3 cations at 1.90 Å, -1.30 e", "1 OH on 3 cations at 2.07 Å, -0.67 e"]}, "cell_A": [[6.084, 0.0, 0.0], [1.521, 7.371, 0.0], [0.0, 0.0, 32.1]], "fractional_positions": {"H": "0.8556 0.7021 0.7824; 0.2494 0.7188 0.7779; 0.8135 0.9179 0.7705; 0.4796 0.8074 0.7662; 0.2140 0.9295 0.7611; 0.4378 0.2701 0.7070; 0.4607 0.1377 0.2930; 0.6842 0.4800 0.2384; 0.4177 0.6012 0.2338; 0.0848 0.4897 0.2296; 0.6465 0.6914 0.2221; 0.0417 0.7056 0.2176", "N": "0.7706 0.7984 0.7630; 0.3109 0.8033 0.7586; 0.5864 0.6057 0.2413; 0.1271 0.6094 0.2370", "Ga": "0.8128 0.7421 0.7048; 0.3158 0.7336 0.6971; 0.9826 0.0636 0.6478; 0.1333 0.4183 0.6478; 0.6570 0.4192 0.6475; 0.4873 0.0540 0.6444; 0.3132 0.7355 0.5899; 0.8170 0.7430 0.5894; 0.2000 0.2048 0.5561; 0.6984 0.2058 0.5558; 0.8707 0.5209 0.5011; 0.3696 0.5214 0.5008; 0.5288 0.8870 0.4993; 0.0277 0.8874 0.4990; 0.2000 0.2027 0.4442; 0.6985 0.2036 0.4439; 0.0814 0.6647 0.4106; 0.5853 0.6722 0.4101; 0.4109 0.3539 0.3556; 0.2414 0.9883 0.3525; 0.7650 0.9894 0.3523; 0.9158 0.3439 0.3522; 0.5823 0.6739 0.3029; 0.0852 0.6657 0.2952", "O": "0.0939 0.6052 0.6929; 0.6016 0.6048 0.6921; 0.4290 0.2873 0.6774; 0.7566 0.9594 0.6771; 0.2624 0.9629 0.6770; 0.9265 0.2920 0.6753; 0.3676 0.5244 0.6206; 0.8706 0.5215 0.6146; 0.2118 0.1878 0.6136; 0.6953 0.1872 0.6134; 0.0367 0.8593 0.6083; 0.5353 0.8524 0.6070; 0.9780 0.0895 0.5377; 0.4784 0.0888 0.5373; 0.1425 0.4337 0.5334; 0.6411 0.4348 0.5331; 0.3100 0.7568 0.5318; 0.8114 0.7593 0.5314; 0.0870 0.6490 0.4687; 0.5885 0.6515 0.4682; 0.2572 0.9736 0.4669; 0.7559 0.9747 0.4667; 0.4201 0.3196 0.4627; 0.9204 0.3189 0.4624; 0.3631 0.5555 0.3930; 0.8617 0.5485 0.3917; 0.2030 0.2206 0.3866; 0.6866 0.2201 0.3864; 0.0278 0.8862 0.3854; 0.5308 0.8835 0.3794; 0.9719 0.1154 0.3247; 0.6360 0.4447 0.3230; 0.1416 0.4483 0.3229; 0.4693 0.1204 0.3226; 0.2965 0.8028 0.3079; 0.8041 0.8024 0.3072"}}, "run_times": ["a crystal's r²SCAN+rVV10 relaxation in VASP, with steps from PET-MAD (10 atoms): 616 s on 16 vCPUs (AMD EPYC).", "a search of the faces with the learned potential PET-MAD, 5 runs (30 to 76 atoms): 102 to 459 s each on 16 vCPUs (AMD EPYC, Intel Xeon).", "a film's r²SCAN+rVV10 relaxation in VASP, with steps from PET-MAD (30 atoms): 1,160 s on 16 vCPUs (Intel Xeon).", "a film's r²SCAN+rVV10 relaxation in VASP, with steps from PET-MAD, 3 runs (76 atoms): 730 to 1,202 s each on 32 vCPUs (AMD EPYC, Intel Xeon).", "relaxations with the learned potential PET-MAD (76 atoms): 25 s on 8 vCPUs (Intel Xeon).", "a film's single points in VASP, in r²SCAN+rVV10, r²SCAN, PBEsol and the LDA, with Bader's charges by critic2 (76 atoms): 1,777 s on 32 vCPUs (AMD EPYC).", "a film's one-shot HSE06 single point in VASP, after one in r²SCAN+rVV10 (76 atoms): 1,649 s on 32 vCPUs (AMD EPYC).", "a crystal's single points in VASP, in r²SCAN+rVV10, r²SCAN, PBEsol and the LDA, with Bader's charges by critic2, 2 runs (10 to 20 atoms): 281 to 570 s each on 16 vCPUs (AMD EPYC, Intel Xeon).", "a crystal's one-shot HSE06 single point in VASP, after one in r²SCAN+rVV10, 3 runs (10 to 20 atoms): 211 to 609 s each on 16 vCPUs (AMD EPYC, Intel Xeon).", "a film's single points in VASP, in r²SCAN+rVV10, r²SCAN, PBEsol and the LDA, with Bader's charges by critic2 (30 atoms): 724 s on 16 vCPUs (AMD EPYC).", "a film's one-shot HSE06 single point in VASP, after one in r²SCAN+rVV10 (30 atoms): 759 s on 16 vCPUs (AMD EPYC).", "a crystal's single points in VASP, in r²SCAN+rVV10, r²SCAN, PBEsol and the LDA, with Bader's charges by critic2 (10 atoms): 376 s on 8 vCPUs (Intel Xeon).", "a molecule's r²SCAN+rVV10 relaxation in VASP, and its single points in the other functionals (4 atoms): 344 s on 16 vCPUs (Intel Xeon)."]}